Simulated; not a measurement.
{"formula": "Li6Sr3Nb2O11", "space_group": "Pmma", "property": "lattice thermal conductivity", "of": {"temperature_K": 600}, "method": {"name": "the phonons' Boltzmann equation with three-phonon, four-phonon and isotope scattering, and wave-like tunnelling between branches, on forces from r²SCAN", "program": "The DFT code, phono3py 4.13 and FourPhonon 1.3, with our own scripts for the force constants", "known_error": "In our tests near 300 K, some in PBEsol, crystals that were too anharmonic for this method or had imaginary modes came out at 0.3 to 4 times the measured value."}, "notes": ["An element's sites are numbered in the order in which the structure lists them.", "Wavevectors q are in the reciprocal axes of the conventional cell.", "The remaining notes are on the crystal's structure and ground state.", "In a wide-gap oxide of Ti, V, Nb, Ta, Mo or W, the gap in r²SCAN is typically 0 to 15% below the measured edge of absorption, by our tests."], "caution": "Some of these results are doubtful; see the notes after them.", "structure": {"cell": {"a": 10.56, "b": 8.325, "c": 5.815}, "sites": [["Li", "4g", 0, 0.3557, 0], ["Li", "4k", 0.25, 0.1459, 0.1498], ["Li", "4k", 0.25, 0.3153, 0.7808], ["Sr", "2e", 0.25, 0, 0.6176], ["Sr", "4h", 0, 0.2635, 0.5], ["Nb", "2a", 0, 0, 0], ["Nb", "2f", 0.25, 0.5, 0.2615], ["O", "2f", 0.25, 0.5, 0.9427], ["O", "4i", 0.1069, 0, 0.2815], ["O", "4j", 0.0604, 0.5, 0.2509], ["O", "4k", 0.25, 0.3012, 0.43], ["O", "8l", 0.1108, 0.1743, 0.8684]], "relaxed_in": "r²SCAN", "starting_structure": "a measured one from the Crystallography Open Database"}, "values": {"conductivity_W_per_m_K": null}, "ground_state": {"method": "r²SCAN", "program": "dft", "energy_above_hull_meV_per_atom": 0, "magnetic_order": "none"}, "notes_on_the_results": {"notes": ["The conductivity isn't settled, since at 600 K the calculated widths of its phonons are on average 12.0% of their frequencies, and we trust this perturbation theory only up to 8%. Without four-phonon scattering, whose calculated rates are unsure once they are so high, the mean width would be 7.9%. The fitted force constants give no imaginary phonon.", "The solution itself came to 1.54 W/(m K), as a mean over directions. That and the figures below may be far off, and count as no values. In our tests, crystals that were too anharmonic mostly came out at 0.4 to 0.9 times their measured conductivities, but CuI at 4 times. The force constants were fitted to the forces in 36 randomly displaced supercells, with Born charges found by perturbation theory with r²SCAN.", "By direction, the solution came to 1.65 W/(m K) along a, 1.61 along b and 1.37 along c.", "The heat capacity is 3.32 MJ/(m³ K). In displacements as large as classical thermal motion's, the cubic forces are 25% of the harmonic ones. The strongest bonds set that figure, which says little of a loosely held atom. Over all the modes, most of which carry little heat, the phonons' widths are on average 12.0% of their frequencies, and would be 7.9% without four-phonon scattering. Four-phonon collisions make 14% of the scattering of those that carry the heat.", "Half of the heat is carried by phonons below 57 cm⁻¹, and nine tenths below 211, in a spectrum that reaches 828. Half is carried by free paths of over 7.1 nm, in modes that hold 0.46% of the heat capacity. Half is carried by phonons that are faster than 3.2 km/s, and half by those that live longer than 2.1 ps. These medians follow whichever modes still carry the heat, so more scattering can raise them.", "By frequency, in steps of 50 cm⁻¹ from zero, the shares of the heat are 31, 49, 6, 4, 1, 1, 1, 1 and 1%, with 5% above 450. By branch, counted from the lowest at each wavevector, the first 6 carry 22, 29, 17, 6, 6 and 1%, and the other 126 together 20%.", "These are the 8 modes with the largest shares of the heat on this mesh of 105 wavevectors, each with its number of equivalent wavevectors, its frequency, speed and lifetime, and their joint share: branch 3 at q = (0, 1/5, 0), ×2, 53 cm⁻¹, 6.2 km/s, 6.0 ps, 7.5%; branch 2 at q = (0, 1/5, 1/7), ×4, 43 cm⁻¹, 3.6 km/s, 5.2 ps, 4.0%; branch 3 at q = (0, 0, 1/7), ×2, 53 cm⁻¹, 6.2 km/s, 2.9 ps, 3.8%; branch 2 at q = (1/3, 0, 0), ×2, 38 cm⁻¹, 3.6 km/s, 5.1 ps, 3.3%; branch 2 at q = (1/3, 1/5, 1/7), ×8, 56 cm⁻¹, 3.2 km/s, 2.6 ps, 3.3%; branch 3 at q = (0, 1/5, 1/7), ×4, 69 cm⁻¹, 5.4 km/s, 1.9 ps, 3.2%; branch 2 at q = (1/3, 1/5, 0), ×4, 49 cm⁻¹, 3.2 km/s, 4.0 ps, 3.0%; branch 1 at q = (0, 1/5, 0), ×2, 26 cm⁻¹, 3.2 km/s, 8.8 ps, 2.9%. The modes nearest Γ also stand for the longer waves that the mesh misses, so their shares, and those of the lowest frequencies, depend on the mesh.", "It would be 9% higher without four-phonon scattering, 1% higher with one isotope of each element, and the same by relaxation times, which treat every collision as resisting the flow. Tunnelling between modes gives 52% of it, or 0.80 W/(m K), which is left out of the shares of the heat above. Our own correction for the longest sound waves, which phono3py's mesh samples poorly, gives 9% of the conductivity. In grains of 100 nm, whose walls scatter every phonon, it is 1.46 W/(m K), or 95% as much. That includes 0.80 W/(m K) of tunnelling, which was calculated again with the walls' scattering added to the modes' widths. Of the heat in those grains, tunnelling aside, half is carried below 63 cm⁻¹ and nine tenths below 261, and the lowest three branches carry 64%. With tunnelling, the conductivity within such a grain is 1.59 W/(m K) along a, 1.49 along b and 1.30 along c. Tunnelling isn't calculated again for the mean values without four-phonon scattering and with one isotope of each element, but is held at 0.80 W/(m K).", "By the fitted force constants, the lowest optical mode at Γ is 67 cm⁻¹, with 45% of its kinetic energy on Sr (44% on Sr2), 37% on O (14% on O1 and 12% on O3) and 15% on Nb (11% on Nb1); and the lowest mode of the waves that double the cell, at q = (1/2, 0, 0), is 53 cm⁻¹, moving the atoms mostly along c, with 43% of its kinetic energy on Sr (35% on Sr2), 26% on O and 25% on Nb (13% on Nb2 and 13% on Nb1). A mode can be low because its atoms are heavy, so these shares needn't show which atom is held most loosely.", "At 600 K its phonons are strongly damped. Heat then also shifts their frequencies, which is left out, and can change the value by a third or more.", "A separate calculation of its harmonic spectrum, by frozen waves, found no imaginary mode at its own wavevectors."]}, "run_times": {"this_property": ["Drawing of randomly displaced supercells: 3 s on 4 vCPUs (AMD EPYC).", "r²SCAN single point, 40 runs: from 8 s (132 atoms, 3 k-points) to 58 s (220 atoms, 6 k-points) on 16 vCPUs, summing to 17 min.", "r²SCAN DFPT permittivity and Born charges with their ground state (44 atoms, 24 k-points, further k-points of its own for the field's response): 27 s on 16 vCPUs (AMD EPYC).", "phono3py and FourPhonon, phonon Boltzmann transport with three-phonon scattering and randomly sampled four-phonon processes, after a fit of force constants to given forces (44 atoms, 105 three-phonon q-points): 8.2 min on 16 vCPUs (AMD EPYC).", "Together these used 6.7 vCPU-hours."]}}